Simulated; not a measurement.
{"series": "A free film of a compound in the phase tetragonal (P4₂/nmc) with (112) faces, 8 layers of cations thick, at its crystal's own lattice, with 3 × (H2O taken up) on each face of the cell", "what_changes": "the compound", "about": "These values are gathered from the members' own records, and the series may have further members that aren't given here. A pair of members is compared in the methods that have both. The methods disagree on it if two put it in opposite orders, each by more than any stated margin, and it's otherwise too close to tell if one is within that margin. Signs are counted likewise. A percentage is null where the mean size is within the margin. Agreement between methods doesn't show that they're right.", "quantities": [{"quantity": "the mean surface energy of its two faces, against free H2O at 0 K, in J/m²", "methods_and_checks": ["Single points, in VASP unless another code is named, on r²SCAN+rVV10 structures that the learned potential PET-MAD searched, at 0 K with static nuclei. One-shot HSE06 is HSE06's energy and levels on r²SCAN+rVV10's orbitals, without self-consistency. r²SCAN+rVV10's adsorption energies of water, with no vibrations, against 10 heats measured on oxides' powders: 39% off on average (our mark is 25%), and 10 are too large in size; the changes between them are 59% off (mark 50%), and 26 of 33 go the right way. This missed our marks. r²SCAN+rVV10's adsorption energies of water and ammonia, with no vibrations, against 6 from thermal desorption off single faces of TiO2 and MgO: 24% off on average (our mark is 25%), and 5 are too large in size; the changes between them are 40% off (mark 50%), and 6 of 6 go the right way. This met our marks. r²SCAN+rVV10's surface energies with water, against 7 measured on powders: 62% off on average (our mark is 25%), and 0 are too large in size; the changes between them are 92% off (mark 50%), and 13 of 17 go the right way. This missed our marks. A search with twice the effort, from another seed, found a lower form, by over 0.02 J/m², in 3 of 34 films with an ending or moved ions that keep their phase. The largest gain was 0.09 J/m², or 8% of their mean surface energy. The records give the forms so found, but a film with no such start may have missed as much."], "members": [{"member": "HfO2", "note": "A film that we count as having left this phase is 0.47 J/m² lower in r²SCAN+rVV10. Any faces with which it leaves its phase are passed over, so its faces needn't be those that it has at other thicknesses. The bare film that its change counts from is only metastable, 0.30 J/m² over one that has left the phase, in r²SCAN+rVV10. Some of its molecules are on no cation, and its levels depend on how those are turned, so they aren't compared.", "r²SCAN+rVV10": -0.132, "r²SCAN": -0.237, "PBEsol": -0.229, "LDA": -0.404, "one-shot HSE06": -0.193}, {"member": "ZrO2", "note": "A film that we count as having left this phase is 0.22 J/m² lower in r²SCAN+rVV10. Any faces with which it leaves its phase are passed over, so its faces needn't be those that it has at other thicknesses. The bare film that its change counts from is only metastable, 0.11 J/m² over one that has left the phase, in r²SCAN+rVV10. Some of its molecules are on no cation, and its levels depend on how those are turned, so they aren't compared.", "r²SCAN+rVV10": -0.182, "r²SCAN": -0.262, "PBEsol": -0.276, "LDA": -0.47, "one-shot HSE06": -0.211}, {"member": "Hf0.5Zr0.5O2", "note": "A film that we count as having left this phase is 0.27 J/m² lower in r²SCAN+rVV10. Any faces with which it leaves its phase are passed over, so its faces needn't be those that it has at other thicknesses. Some of its molecules are on no cation, and its levels depend on how those are turned, so they aren't compared.", "r²SCAN+rVV10": -0.238, "r²SCAN": -0.331, "PBEsol": -0.328, "LDA": -0.512, "one-shot HSE06": -0.277}], "agreement": {"margin": 0.02, "all methods": {"on_each_member's_sign": {"agree": 3, "disagree": 0}, "on_each_pair's_order": {"agree": 2, "disagree": 0, "too_close_to_tell": 1}}, "r²SCAN against r²SCAN+rVV10": {"on_each_member's_sign": {"agree": 3, "disagree": 0}, "on_each_pair's_order": {"agree": 3, "disagree": 0}, "mean_difference": -0.0927, "mean_absolute_difference_as_percent_of_the_mean_size": 50.4, "mean_absolute_difference_in_changes_between_members_as_percent_of_their_mean_size": 23.6}, "PBEsol against r²SCAN+rVV10": {"on_each_member's_sign": {"agree": 3, "disagree": 0}, "on_each_pair's_order": {"agree": 3, "disagree": 0}, "mean_difference": -0.0937, "mean_absolute_difference_as_percent_of_the_mean_size": 50.9, "mean_absolute_difference_in_changes_between_members_as_percent_of_their_mean_size": 6.6}, "LDA against r²SCAN+rVV10": {"on_each_member's_sign": {"agree": 3, "disagree": 0}, "on_each_pair's_order": {"agree": 3, "disagree": 0}, "mean_difference": -0.278, "mean_absolute_difference_as_percent_of_the_mean_size": 151.1, "mean_absolute_difference_in_changes_between_members_as_percent_of_their_mean_size": 15.1}, "one-shot HSE06 against r²SCAN+rVV10": {"on_each_member's_sign": {"agree": 3, "disagree": 0}, "on_each_pair's_order": {"agree": 2, "disagree": 0, "too_close_to_tell": 1}, "mean_difference": -0.043, "mean_absolute_difference_as_percent_of_the_mean_size": 23.4, "mean_absolute_difference_in_changes_between_members_as_percent_of_their_mean_size": 30.2}}}, {"quantity": "the film's energy over the compound's usual crystal, against free H2O at 0 K, in meV per cation", "methods_and_checks": ["Single points, in VASP unless another code is named, on r²SCAN+rVV10 structures that the learned potential PET-MAD searched, at 0 K with static nuclei. One-shot HSE06 is HSE06's energy and levels on r²SCAN+rVV10's orbitals, without self-consistency. r²SCAN+rVV10's adsorption energies of water, with no vibrations, against 10 heats measured on oxides' powders: 39% off on average (our mark is 25%), and 10 are too large in size; the changes between them are 59% off (mark 50%), and 26 of 33 go the right way. This missed our marks. r²SCAN+rVV10's adsorption energies of water and ammonia, with no vibrations, against 6 from thermal desorption off single faces of TiO2 and MgO: 24% off on average (our mark is 25%), and 5 are too large in size; the changes between them are 40% off (mark 50%), and 6 of 6 go the right way. This met our marks. r²SCAN+rVV10's surface energies with water, against 7 measured on powders: 62% off on average (our mark is 25%), and 0 are too large in size; the changes between them are 92% off (mark 50%), and 13 of 17 go the right way. This missed our marks. A search with twice the effort, from another seed, found a lower form, by over 0.02 J/m², in 3 of 34 films with an ending or moved ions that keep their phase. The largest gain was 0.09 J/m², or 8% of their mean surface energy. The records give the forms so found, but a film with no such start may have missed as much."], "members": [{"member": "HfO2", "note": "A film that we count as having left this phase is 0.47 J/m² lower in r²SCAN+rVV10. Any faces with which it leaves its phase are passed over, so its faces needn't be those that it has at other thicknesses. The bare film that its change counts from is only metastable, 0.30 J/m² over one that has left the phase, in r²SCAN+rVV10. Some of its molecules are on no cation, and its levels depend on how those are turned, so they aren't compared.", "r²SCAN+rVV10": 90.2, "r²SCAN": 80.3, "PBEsol": 69.9, "LDA": -0.1, "one-shot HSE06": 100.7}, {"member": "ZrO2", "note": "A film that we count as having left this phase is 0.22 J/m² lower in r²SCAN+rVV10. Any faces with which it leaves its phase are passed over, so its faces needn't be those that it has at other thicknesses. The bare film that its change counts from is only metastable, 0.11 J/m² over one that has left the phase, in r²SCAN+rVV10. Some of its molecules are on no cation, and its levels depend on how those are turned, so they aren't compared.", "r²SCAN+rVV10": 8.2, "r²SCAN": 4.1, "PBEsol": -1.1, "LDA": -80.7, "one-shot HSE06": 35.7}, {"member": "Hf0.5Zr0.5O2", "note": "A film that we count as having left this phase is 0.27 J/m² lower in r²SCAN+rVV10. Any faces with which it leaves its phase are passed over, so its faces needn't be those that it has at other thicknesses. Some of its molecules are on no cation, and its levels depend on how those are turned, so they aren't compared.", "r²SCAN+rVV10": 26.7, "r²SCAN": 19.3, "PBEsol": 12.7, "LDA": -61.9, "one-shot HSE06": 46.8}], "agreement": {"margin": 3.0, "all methods": {"on_each_member's_sign": {"agree": 0, "disagree": 2, "too_close_to_tell": 1}, "on_each_pair's_order": {"agree": 3, "disagree": 0}}, "r²SCAN against r²SCAN+rVV10": {"on_each_member's_sign": {"agree": 3, "disagree": 0}, "on_each_pair's_order": {"agree": 3, "disagree": 0}, "mean_difference": -7.13, "mean_absolute_difference_as_percent_of_the_mean_size": 17.1, "mean_absolute_difference_in_changes_between_members_as_percent_of_their_mean_size": 7.1}, "PBEsol against r²SCAN+rVV10": {"on_each_member's_sign": {"agree": 2, "disagree": 0, "too_close_to_tell": 1}, "on_each_pair's_order": {"agree": 3, "disagree": 0}, "mean_difference": -14.5, "mean_absolute_difference_as_percent_of_the_mean_size": 34.9, "mean_absolute_difference_in_changes_between_members_as_percent_of_their_mean_size": 13.4}, "LDA against r²SCAN+rVV10": {"on_each_member's_sign": {"agree": 0, "disagree": 2, "too_close_to_tell": 1}, "on_each_pair's_order": {"agree": 3, "disagree": 0}, "mean_difference": -89.3, "mean_absolute_difference_as_percent_of_the_mean_size": 214.1, "mean_absolute_difference_in_changes_between_members_as_percent_of_their_mean_size": 2.1}, "one-shot HSE06 against r²SCAN+rVV10": {"on_each_member's_sign": {"agree": 3, "disagree": 0}, "on_each_pair's_order": {"agree": 3, "disagree": 0}, "mean_difference": 19.4, "mean_absolute_difference_as_percent_of_the_mean_size": 46.4, "mean_absolute_difference_in_changes_between_members_as_percent_of_their_mean_size": 20.7}}}, {"quantity": "the energy of the change from the bare film, against free H2O at 0 K, in eV for each (H2O taken up)", "methods_and_checks": ["Single points, in VASP unless another code is named, on r²SCAN+rVV10 structures that the learned potential PET-MAD searched, at 0 K with static nuclei. One-shot HSE06 is HSE06's energy and levels on r²SCAN+rVV10's orbitals, without self-consistency. r²SCAN+rVV10's adsorption energies of water, with no vibrations, against 10 heats measured on oxides' powders: 39% off on average (our mark is 25%), and 10 are too large in size; the changes between them are 59% off (mark 50%), and 26 of 33 go the right way. This missed our marks. r²SCAN+rVV10's adsorption energies of water and ammonia, with no vibrations, against 6 from thermal desorption off single faces of TiO2 and MgO: 24% off on average (our mark is 25%), and 5 are too large in size; the changes between them are 40% off (mark 50%), and 6 of 6 go the right way. This met our marks. r²SCAN+rVV10's surface energies with water, against 7 measured on powders: 62% off on average (our mark is 25%), and 0 are too large in size; the changes between them are 92% off (mark 50%), and 13 of 17 go the right way. This missed our marks. A search with twice the effort, from another seed, found a lower form, by over 0.02 J/m², in 3 of 34 films with an ending or moved ions that keep their phase. The largest gain was 0.09 J/m², or 8% of their mean surface energy. The records give the forms so found, but a film with no such start may have missed as much."], "members": [{"member": "HfO2", "note": "A film that we count as having left this phase is 0.47 J/m² lower in r²SCAN+rVV10. Any faces with which it leaves its phase are passed over, so its faces needn't be those that it has at other thicknesses. The bare film that its change counts from is only metastable, 0.30 J/m² over one that has left the phase, in r²SCAN+rVV10. Some of its molecules are on no cation, and its levels depend on how those are turned, so they aren't compared.", "r²SCAN+rVV10": -1.679, "r²SCAN": -1.567, "PBEsol": -1.462, "LDA": -1.753, "one-shot HSE06": -1.427}, {"member": "ZrO2", "note": "A film that we count as having left this phase is 0.22 J/m² lower in r²SCAN+rVV10. Any faces with which it leaves its phase are passed over, so its faces needn't be those that it has at other thicknesses. The bare film that its change counts from is only metastable, 0.11 J/m² over one that has left the phase, in r²SCAN+rVV10. Some of its molecules are on no cation, and its levels depend on how those are turned, so they aren't compared.", "r²SCAN+rVV10": -1.609, "r²SCAN": -1.476, "PBEsol": -1.417, "LDA": -1.774, "one-shot HSE06": -1.342}], "agreement": {"margin": 0.03, "all methods": {"on_each_member's_sign": {"agree": 2, "disagree": 0}, "on_each_pair's_order": {"agree": 0, "disagree": 0, "too_close_to_tell": 1}}, "r²SCAN against r²SCAN+rVV10": {"on_each_member's_sign": {"agree": 2, "disagree": 0}, "on_each_pair's_order": {"agree": 1, "disagree": 0}, "mean_difference": 0.123, "mean_absolute_difference_as_percent_of_the_mean_size": 7.5, "mean_absolute_difference_in_changes_between_members_as_percent_of_their_mean_size": 30.0}, "PBEsol against r²SCAN+rVV10": {"on_each_member's_sign": {"agree": 2, "disagree": 0}, "on_each_pair's_order": {"agree": 1, "disagree": 0}, "mean_difference": 0.205, "mean_absolute_difference_as_percent_of_the_mean_size": 12.4, "mean_absolute_difference_in_changes_between_members_as_percent_of_their_mean_size": 35.7}, "LDA against r²SCAN+rVV10": {"on_each_member's_sign": {"agree": 2, "disagree": 0}, "on_each_pair's_order": {"agree": 0, "disagree": 0, "too_close_to_tell": 1}, "mean_difference": -0.119, "mean_absolute_difference_as_percent_of_the_mean_size": 7.3, "mean_absolute_difference_in_changes_between_members_as_percent_of_their_mean_size": 130.0}, "one-shot HSE06 against r²SCAN+rVV10": {"on_each_member's_sign": {"agree": 2, "disagree": 0}, "on_each_pair's_order": {"agree": 1, "disagree": 0}, "mean_difference": 0.259, "mean_absolute_difference_as_percent_of_the_mean_size": 15.8, "mean_absolute_difference_in_changes_between_members_as_percent_of_their_mean_size": 21.4}}}, {"quantity": "the mean surface stress, in N/m", "methods_and_checks": ["Single points, in VASP unless another code is named, on r²SCAN+rVV10 structures that the learned potential PET-MAD searched, at 0 K with static nuclei. One-shot HSE06 is HSE06's energy and levels on r²SCAN+rVV10's orbitals, without self-consistency. It hasn't been checked against measurements. A search with twice the effort, from another seed, found a lower form, by over 0.02 J/m², in 3 of 34 films with an ending or moved ions that keep their phase. The largest gain was 0.09 J/m², or 8% of their mean surface energy. The records give the forms so found, but a film with no such start may have missed as much."], "members": [{"member": "HfO2", "note": "A film that we count as having left this phase is 0.47 J/m² lower in r²SCAN+rVV10. Any faces with which it leaves its phase are passed over, so its faces needn't be those that it has at other thicknesses. The bare film that its change counts from is only metastable, 0.30 J/m² over one that has left the phase, in r²SCAN+rVV10. Some of its molecules are on no cation, and its levels depend on how those are turned, so they aren't compared.", "r²SCAN+rVV10": -0.38}, {"member": "ZrO2", "note": "A film that we count as having left this phase is 0.22 J/m² lower in r²SCAN+rVV10. Any faces with which it leaves its phase are passed over, so its faces needn't be those that it has at other thicknesses. The bare film that its change counts from is only metastable, 0.11 J/m² over one that has left the phase, in r²SCAN+rVV10. Some of its molecules are on no cation, and its levels depend on how those are turned, so they aren't compared.", "r²SCAN+rVV10": -0.2}, {"member": "Hf0.5Zr0.5O2", "note": "A film that we count as having left this phase is 0.27 J/m² lower in r²SCAN+rVV10. Any faces with which it leaves its phase are passed over, so its faces needn't be those that it has at other thicknesses. Some of its molecules are on no cation, and its levels depend on how those are turned, so they aren't compared.", "r²SCAN+rVV10": -0.14}]}]}